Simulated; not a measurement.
{"formula": "LaRuGe", "space_group": "I4/mmm", "property": "plasma frequency and Fermi velocity", "method": {"name": "r²SCAN", "program": "The DFT code and BoltzTraP2 26.3.1", "known_error": "In our tests on 28 metals, its plasma frequencies missed the measured ones by 13% in the median and were mostly too high, most of all in the magnets Fe and FeSn, at 1.7 and 2.6 times the measured."}, "notes": ["BoltzTraP2 interpolated the bands from 2360 irreducible k-points. The sums over the Fermi surface are at 300 K, without spin–orbit coupling. The plasma frequency is Drude's, unscreened. All electrons are taken to have one mean free path λ, which isn't calculated. Correlations that make electrons heavier are left out."], "values": {"plasma_frequency_eV": 2.12, "rms_fermi_velocity_1e5_m_per_s": 3.55, "resistivity_times_mean_free_path_1e-16_ohm_m2": 42.1, "lowest_plasma_frequency_eV": 1.76, "highest_plasma_frequency_eV": 2.28, "resistivity_times_mean_free_path_along_best_axis_1e-16_ohm_m2": 38.6, "resistivity_times_mean_free_path_along_worst_axis_1e-16_ohm_m2": 51.4}, "structure": {"cell": {"a": 4.334, "c": 14.327}, "sites": [["La", "4e", 0, 0, 0.1446], ["Ru", "4c", 0, 0.5, 0], ["Ge", "4e", 0, 0, 0.3998]], "relaxed_in": "r²SCAN", "starting_structure": "a calculated one from the Alexandria database"}, "ground_state": {"method": "r²SCAN", "program": "dft", "energy_above_hull_meV_per_atom": 0, "magnetic_order": "none"}, "notes_on_the_results": {"notes": ["The plasma frequency is 2.28 eV in the ab plane and 1.76 along c, with a root mean square of 2.12. On their own k-mesh, these sums have 0.31 states per eV and atom at the Fermi level.", "The resistivity times λ is 38.6 × 10⁻¹⁶ Ω m² in the ab plane and 51.4 along c, with a harmonic mean of 42.1."]}, "run_times": {"this_property": ["r²SCAN single point with band energies, 2 runs (6 atoms, 400 k-points): 12 s (bands at 65 k-points) and 18 s (bands at 161 k-points) on 4 vCPUs (AMD EPYC).", "r²SCAN single point with band energies, 7 runs (6 atoms, 400 k-points): from 8 s (bands at 330 k-points) to 27 s (bands at 2,360 k-points) on 16 vCPUs, summing to 97 s.", "BoltzTraP2, band interpolation and Boltzmann transport, 5 runs (6 atoms): from 3 s (5 bands, 161 irreducible k-points) to 52 s (5 bands, 2,360 irreducible k-points) on 4 vCPUs (AMD EPYC), summing to 71 s.", "Together these used 33 vCPU-minutes."]}}